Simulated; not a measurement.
{"formula": "LiTaF6", "space_group": "Fm-3m", "property": "Bader charges", "method": {"name": "r²SCAN, with Bader's analysis of the density", "program": "our DFT code", "known_error": "In our tests on over 100 crystals, our DFT code's and VASP's mean charges of an element differed by 0.01 e in the median, and by about 0.3 e at most, in perchlorates, where our DFT code's match a calculation with all the electrons."}, "notes": ["A Bader charge is not an oxidation state: in a salt it's usually smaller, and in an alloy it also counts how the atoms share the space.", "Our own script averages the atoms' charges, and gives any maximum of the density on a bond between two like atoms of a non-metal or metalloid to those atoms.", "The values leave out spin–orbit coupling.", "The remaining notes are on the crystal's structure and ground state.", "The gap of a halide in r²SCAN is typically 25 to 35% too narrow, by our tests.", "With spin–orbit coupling a gap in r²SCAN is usually too narrow, so it needn't be nearer the real one than the gap without."], "values": {"mean_charges_e": {"Li": 0.93, "Ta": 3.31, "F": -0.71}, "mean_basin_volumes_Å3": {"Li": 3.0, "Ta": 8.6, "F": 16.1}}, "structure": {"cell": {"a": 7.823}, "sites": [["Li", "4a", 0, 0, 0], ["Ta", "4b", 0.5, 0.5, 0.5], ["F", "24e", 0.2566, 0, 0]], "relaxed_in": "r²SCAN", "starting_structure": "a calculated one from the Alexandria database"}, "ground_state": {"method": "r²SCAN", "program": "our DFT code", "energy_above_hull_meV_per_atom": 0, "magnetic_order": "none"}, "notes_on_the_results": {"notes": ["The basins leave out 10% of the cell, where the density is under 0.001 electrons per bohr³."]}, "run_times": {"this_property": ["Our DFT code, r²SCAN single point with Bader charges (8 atoms, 7×7×7 k-mesh): 7 s on 4 vCPUs (Intel Xeon)."]}}